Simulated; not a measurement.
{"formula": "ScZrSeS", "space_group": "R3m", "property": "plasma frequency and Fermi velocity", "method": {"name": "r²SCAN", "program": "The DFT code and BoltzTraP2 26.3.1", "known_error": "In our tests on 28 metals, its plasma frequencies missed the measured ones by 13% in the median and were mostly too high, most of all in the magnets Fe and FeSn, at 1.7 and 2.6 times the measured."}, "notes": ["BoltzTraP2 interpolated the bands from 290 irreducible k-points. The sums over the Fermi surface are at 300 K, without spin–orbit coupling. The plasma frequency is Drude's, unscreened. All electrons are taken to have one mean free path λ, which isn't calculated. Correlations that make electrons heavier are left out."], "values": {"plasma_frequency_eV": 3.84, "rms_fermi_velocity_1e5_m_per_s": 3.7, "resistivity_times_mean_free_path_1e-16_ohm_m2": 12.8, "lowest_plasma_frequency_eV": 3.49, "highest_plasma_frequency_eV": 4.46, "resistivity_times_mean_free_path_along_best_axis_1e-16_ohm_m2": 9.6, "resistivity_times_mean_free_path_along_worst_axis_1e-16_ohm_m2": 15.4}, "structure": {"cell": {"a": 3.636, "c": 19.854}, "sites": [["Sc", "3a", 0, 0, 0], ["Zr", "3a", 0, 0, 0.181], ["Se", "3a", 0, 0, 0.4212], ["S", "3a", 0, 0, 0.5921]], "relaxed_in": "r²SCAN", "starting_structure": "a calculated one from the Alexandria database"}, "ground_state": {"method": "r²SCAN", "program": "dft", "energy_above_hull_meV_per_atom": 111, "magnetic_order": "none"}, "notes_on_the_results": {"notes": ["The plasma frequency is 3.49 eV in the ab plane and 4.46 along c, with a root mean square of 3.84. On their own k-mesh, these sums have 0.78 states per eV and atom at the Fermi level.", "The resistivity times λ is 15.4 × 10⁻¹⁶ Ω m² in the ab plane and 9.60 along c, with a harmonic mean of 12.8."]}, "run_times": {"this_property": ["r²SCAN single point with band energies, 3 runs (4 atoms, 578 k-points): from 16 s (bands at 132 k-points) to 30 s (bands at 320 k-points) on 4 vCPUs (Intel Xeon), summing to 65 s.", "BoltzTraP2, band interpolation and Boltzmann transport, 2 runs (4 atoms): 4 s (4 bands, 132 irreducible k-points) and 4 s (5 bands, 290 irreducible k-points) on 4 vCPUs (AMD EPYC).", "Together these used 4.9 vCPU-minutes."]}}